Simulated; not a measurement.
{"formula": "Sm", "space_group": "P6_3/mmc", "property": "magnetic moments under pressure", "method": {"name": "r²SCAN, from cells of slightly less and more volume with the shape and atoms relaxed, at 0 K", "program": "our DFT code", "known_error": "In our tests of r²SCAN on three strongly magnetic metals, the net moment's fall with pressure was within 12% of the measured one in two of them, but three times too small in YFe₂, and in 29 crystals whose d ln m/d ln V was 1 or more, another meta-GGA found no magnetic order in half, and typically differed by a factor of two in the rest; none of those tests used our PAW files with 4f in the core."}, "notes": ["The remaining notes are on the crystal's structure and ground state.", "Sm is calculated as trivalent, with its 4f electrons held in the core, so their moment and levels are left out. Its PAW file is pslibrary's, regenerated with an added f projector that was set by agreement with VASP."], "caution": "The crystal's structure or ground state is in some doubt; see the notes after the results.", "structure": {"cell": {"a": 3.703, "c": 5.861}, "sites": [["Sm", "2c", "1/3", "2/3", 0.25]], "relaxed_in": "r²SCAN", "starting_structure": "a calculated one from the Materials Project"}, "values": {"log_moment_slope_with_log_volume": 1.46, "hydrostatic_bulk_modulus_GPa": 34.8}, "measured": ["Measured on Sm (α, R-3m): bulk modulus 37.8 GPa (298 K).", "Measured on Sm (trigonal, R-3m): bulk modulus 37.8 GPa."], "ground_state": {"method": "r²SCAN", "program": "our DFT code", "energy_above_hull_meV_per_atom": 0, "magnetic_order_without_4f_moments": "antiferromagnetic"}, "notes_on_the_results": {"notes": ["With 2% less and more volume (steps of 0.02 in ln V), and the shape and atoms relaxed, in the same magnetic order, the pressure changes by +0.71 and −0.68 GPa, which is a bulk modulus of 34.8 GPa. Each 1% of volume changes a by 0.34% and c by 0.31%.", "The integral of the spin density's size, which is 0.51 μB per atom, changes by −3.08% when squeezed and by +2.78% when stretched, so d ln m/d ln V is 1.46.", "The remaining notes are on the crystal's structure and ground state.", "DFT often gives a metal weak moments, outside its 4f shells, that the real one lacks, so this one's may not be real. In the real crystal, ordered 4f spins can induce such weak moments, and set their order."]}, "run_times": {"this_property": ["Our DFT code, r²SCAN relaxation in a fixed cell, 5 runs (4 atoms, 1,800 k-points, spin-polarised): from 23 s (1 step) to 39 s (2 steps) on 16 vCPUs (Intel Xeon), summing to 2.7 min."]}}